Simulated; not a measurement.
{"formula": "Ca2Fe2O5", "space_group": "Pnma", "property": "formation and cohesive energy", "units": {"formation energy": "eV per atom", "cohesive energy": "eV per atom"}, "notes": ["The measured volume is a single paper's, mostly at room temperature, and other papers' can differ from it by 1 or 2%.", "These energies are for 0 K, without zero-point motion, and without spin–orbit coupling unless their method names it.", "The starting structure is a measured one from the Crystallography Open Database, with 36 atoms in the primitive cell.", "The ground states with a U are in r²SCAN+U (U = 2.5 eV on Fe) and PBE+U (U = 3.5 eV on Fe).", "Each ground state has the lowest of a few collinear magnetic orders, which needn't be the real crystal's.", "A method without structure_from relaxed the crystal itself. Its time sums all of its runs on this crystal, with any search of magnetic orders. A method with structure_from starts from that ground state, whose runs its time leaves out, and so does one with relaxed_again_from, which then relaxes the crystal by its own method. Runs on elements and free atoms, which many crystals share, are mostly left out too. Machines differ, so like runs' times can differ severalfold. K-points are counted before symmetry."], "notes_on_several_methods": [{"methods": ["LDA", "PBEsol"], "note": "The ground state's runs didn't search the filling of the open d or f shell, so a state of lower energy, perhaps with a gap, may have been missed."}], "calculated": {"learned potentials": [{"method": "PET-OMATPES (a learned potential that was trained on r²SCAN), at its own relaxed structure and not DFT's", "program": "UPET 0.3.1; MACE 0.3.16; ASE 3.30", "values": {"formation energy": -2.346}, "vCPU_hours": 0.57, "longest_run": "The learned potentials MACE-MPA-0, PET-MAD, PET-OMat and PET-OMATPES, relaxation in each (36 atoms): 50 s on 4 vCPUs (AMD EPYC)"}], "the local density approximation": [{"method": "LDA", "program": "our DFT code", "notes": ["Its PAW files were made for PBE, and in tests two programs' LDA formation energies typically differed by 0.01 eV per atom, and by 0.02 in oxides."], "values": {"formation energy": -2.337}, "magnetic_order": "antiferromagnetic", "vCPU_hours": 90, "longest_run": "Our DFT code, LDA relaxation (72 atoms, 60 k-points, spin-polarised, 16 steps): 44 min on 16 vCPUs (AMD EPYC)"}], "GGAs": [{"method": "BLYP", "program": "our DFT code", "values": {"formation energy": -2.237}, "magnetic_order": "antiferromagnetic", "vCPU_hours": 24, "longest_run": "Our DFT code, BLYP relaxation (36 atoms, 100 k-points, spin-polarised, 15 steps): 23 min on 16 vCPUs (AMD EPYC)"}, {"method": "PBE", "program": "VASP 6.6.1", "values": {"formation energy": -2.082}, "magnetic_order": "antiferromagnetic"}, {"method": "PBE", "program": "our DFT code", "values": {"formation energy": -2.08}, "magnetic_order": "antiferromagnetic", "vCPU_hours": 22, "longest_run": "Our DFT code, PBE relaxation (36 atoms, 100 k-points, spin-polarised, 15 steps): 21 min on 16 vCPUs (AMD EPYC)"}, {"method": "PBEsol", "program": "our DFT code", "values": {"formation energy": -2.123}, "magnetic_order": "antiferromagnetic", "vCPU_hours": 81, "longest_run": "Our DFT code, PBEsol relaxation (72 atoms, 48 k-points, spin-polarised, 14 steps): 73 min on 16 vCPUs (AMD EPYC)", "notes_on_the_results": {"notes": ["Its formation energy is from fcc Ca (space group Fm-3m), hcp Fe (space group P6_3/mmc, antiferromagnetic in PBEsol, unlike the real metal; PBEsol puts this form 37 meV per atom lower than bcc Fe) and O₂ molecules."]}}, {"method": "PBEsol", "program": "VASP 6.6.1", "values": {"formation energy": -2.131}, "magnetic_order": "antiferromagnetic", "notes_on_the_results": {"notes": ["Its formation energy is from fcc Ca (space group Fm-3m), hcp Fe (space group P6_3/mmc, antiferromagnetic in PBEsol, unlike the real metal; PBEsol puts this form 36 meV per atom lower than bcc Fe) and O₂ molecules."]}}, {"method": "revPBE", "program": "our DFT code", "values": {"formation energy": -1.954}, "magnetic_order": "antiferromagnetic", "vCPU_hours": 22, "longest_run": "Our DFT code, revPBE relaxation (36 atoms, 100 k-points, spin-polarised, 12 steps): 13 min on 16 vCPUs (AMD EPYC)"}, {"method": "RPBE", "program": "our DFT code", "values": {"formation energy": -1.948}, "magnetic_order": "antiferromagnetic", "vCPU_hours": 18, "longest_run": "Our DFT code, RPBE single point (72 atoms, 24 k-points, spin-polarised, light settings): 9.3 min on 16 vCPUs (Intel Xeon)"}], "GGAs with dispersion forces": [{"method": "BEEF-vdW", "program": "VASP 6.6.1", "values": {"formation energy": -2.157}, "magnetic_order": "antiferromagnetic"}, {"method": "optB88-vdW", "program": "VASP 6.6.1", "values": {"formation energy": -2.36}, "magnetic_order": "antiferromagnetic"}, {"method": "PBE+D3", "program": "our DFT code", "values": {"formation energy": -2.145}, "magnetic_order": "antiferromagnetic", "vCPU_hours": 42, "longest_run": "Our DFT code, PBE+D3 relaxation (72 atoms, 48 k-points, spin-polarised, 13 steps): 54 min on 16 vCPUs (AMD EPYC)"}, {"method": "rev-vdW-DF2", "program": "VASP 6.6.1", "values": {"formation energy": -2.254}, "magnetic_order": "antiferromagnetic"}, {"method": "revPBE+D3", "program": "our DFT code", "values": {"formation energy": -2.08}, "magnetic_order": "antiferromagnetic", "vCPU_hours": 19, "longest_run": "Our DFT code, revPBE+D3 relaxation (36 atoms, 100 k-points, spin-polarised, 14 steps): 13 min on 16 vCPUs (AMD EPYC)"}, {"method": "rVV10", "program": "VASP 6.6.1", "values": {"formation energy": -2.279}, "magnetic_order": "antiferromagnetic"}, {"method": "vdW-DF-cx", "program": "VASP 6.6.1", "values": {"formation energy": -2.208}, "magnetic_order": "antiferromagnetic"}, {"method": "vdW-DF2", "program": "VASP 6.6.1", "values": {"formation energy": -2.436}, "magnetic_order": "antiferromagnetic"}, {"method": "vdW-DF3-opt2", "program": "VASP 6.6.1", "values": {"formation energy": -2.284}, "magnetic_order": "antiferromagnetic"}, {"method": "BEEF-vdW, with its ensemble's spread", "program": "VASP 6.6.1", "relaxed_again_from": "r²SCAN+U", "magnetic_order_of_its_ground_state": "antiferromagnetic", "uncertainty_of_the_calculation": {"formation energy": 0.29}, "values": {"formation energy": -2.157}}], "meta-GGAs": [{"method": "LAK", "program": "VASP 6.6.1", "values": {"formation energy": -2.513}, "magnetic_order": "antiferromagnetic"}, {"method": "revTPSS", "program": "VASP 6.6.1", "notes": ["In our tests this functional took one or more elements, which it isn't run on, to energies that seem too low by over 0.1 eV per atom. A compound could do the same."], "values": {"formation energy": -2.102}, "magnetic_order": "antiferromagnetic"}, {"method": "r²SCAN", "program": "our DFT code", "values": {"formation energy": -2.422, "cohesive energy": 5.5}, "magnetic_order": "antiferromagnetic", "vCPU_hours": 20, "longest_run": "Our DFT code, r²SCAN relaxation (36 atoms, 100 k-points, spin-polarised, 10 steps): 11 min on 16 vCPUs (Intel Xeon)"}, {"method": "r²SCAN", "program": "VASP 6.6.1", "values": {"formation energy": -2.434, "cohesive energy": 5.49}, "magnetic_order": "antiferromagnetic"}, {"method": "r²SCAN", "program": "ABINIT 10.8.3", "notes": ["With this program's PAW files, the formation energies of some oxides, nitrides and fluorides lay 0.04 to 0.07 eV per atom from another program's in tests."], "values": {"formation energy": -2.417}, "magnetic_order": "antiferromagnetic, undecided"}, {"method": "r²SCAN+D3", "program": "our DFT code", "values": {"formation energy": -2.458}, "magnetic_order": "antiferromagnetic", "vCPU_hours": 14, "longest_run": "Our DFT code, r²SCAN+D3 relaxation (36 atoms, 100 k-points, spin-polarised, 9 steps): 8.7 min on 16 vCPUs (Intel Xeon)"}, {"method": "r²SCAN+D4", "program": "our DFT code", "values": {"formation energy": -2.453}, "magnetic_order": "antiferromagnetic", "vCPU_hours": 13, "longest_run": "Our DFT code, r²SCAN+D4 relaxation (36 atoms, 100 k-points, spin-polarised, 8 steps): 3.6 min on 16 vCPUs (AMD EPYC)"}, {"method": "r²SCAN+rVV10", "program": "our DFT code", "values": {"formation energy": -2.467, "cohesive energy": 5.64}, "magnetic_order": "antiferromagnetic", "vCPU_hours": 13, "longest_run": "Our DFT code, r²SCAN+rVV10 relaxation (36 atoms, 24 k-points, spin-polarised, 7 steps): 4.8 min on 16 vCPUs (Intel Xeon)"}], "functionals with a Hubbard U": [{"method": "PBE+U", "program": "our DFT code", "is_fitted_to_such_measurements": true, "notes": ["The reference energies of O₂, F₂, Cl₂ and each metal with a U, and most values of U, were fitted to measured formation enthalpies, which may have included this crystal's."], "values": {"formation energy": -2.4}, "magnetic_order": "antiferromagnetic", "vCPU_hours": 10, "longest_run": "Our DFT code, PBE+U relaxation (36 atoms, 100 k-points, spin-polarised, 7 steps): 5.8 min on 16 vCPUs (Intel Xeon)"}, {"method": "r²SCAN+U", "program": "our DFT code", "is_fitted_to_such_measurements": true, "notes": ["The reference energies of O₂, F₂, Cl₂ and each metal with a U, and most values of U, were fitted to measured formation enthalpies, which may have included this crystal's."], "values": {"formation energy": -2.452}, "magnetic_order": "antiferromagnetic", "vCPU_hours": 11, "H100_GPU_hours": 0.007, "longest_run": "Our DFT code, r²SCAN+U relaxation (36 atoms, 18 k-points, spin-polarised, 8 steps): 4.4 min on 16 vCPUs (Intel Xeon)"}], "hybrid functionals": [{"method": "B3LYP", "program": "our DFT code", "values": {"formation energy": -2.501}, "magnetic_order": "antiferromagnetic", "vCPU_hours": 43, "longest_run": "Our DFT code, B3LYP relaxation (36 atoms, 12 k-points, spin-polarised, 8 steps): 20 min on 16 vCPUs (AMD EPYC)"}, {"method": "HSE06", "program": "our DFT code", "values": {"formation energy": -2.368}, "magnetic_order": "antiferromagnetic", "vCPU_hours": 40, "longest_run": "Our DFT code, HSE06 relaxation (36 atoms, 12 k-points, spin-polarised, 9 steps): 24 min on 16 vCPUs (AMD EPYC)"}, {"method": "HSE06+D3", "program": "our DFT code", "values": {"formation energy": -2.442}, "magnetic_order": "antiferromagnetic", "vCPU_hours": 32, "longest_run": "Our DFT code, HSE06+D3 relaxation (36 atoms, 12 k-points, spin-polarised, 8 steps): 18 min on 16 vCPUs (AMD EPYC)"}, {"method": "HSEsol", "program": "our DFT code", "values": {"formation energy": -2.43}, "magnetic_order": "antiferromagnetic", "vCPU_hours": 45, "longest_run": "Our DFT code, HSEsol relaxation (36 atoms, 12 k-points, spin-polarised, 5 steps): 34 min on 16 vCPUs (Intel Xeon)"}, {"method": "PBE0", "program": "our DFT code", "values": {"formation energy": -2.384}, "magnetic_order": "antiferromagnetic", "vCPU_hours": 42, "longest_run": "Our DFT code, PBE0 relaxation (36 atoms, 12 k-points, spin-polarised, 6 steps): 25 min on 16 vCPUs (Intel Xeon)"}, {"method": "r²SCAN0", "program": "our DFT code", "values": {"formation energy": -2.619}, "magnetic_order": "antiferromagnetic", "vCPU_hours": 47, "longest_run": "Our DFT code, r²SCAN0 relaxation (36 atoms, 12 k-points, spin-polarised, 7 steps): 28 min on 16 vCPUs (AMD EPYC)"}, {"method": "r²SCANh", "program": "our DFT code", "values": {"formation energy": -2.5}, "magnetic_order": "antiferromagnetic", "vCPU_hours": 40, "longest_run": "Our DFT code, r²SCANh relaxation (36 atoms, 12 k-points, spin-polarised, 5 steps): 26 min on 16 vCPUs (AMD EPYC)"}]}, "without_a_value": [{"methods": ["AM05 in VASP"], "why": "It ran, and gave no value of this that we count. Its report says: Elemental O couldn't be calculated in AM05, so there is no formation energy."}, {"methods": ["optB86b-vdW in VASP"], "why": "It ran, and gave no value of this that we count. Its report says: Elemental Fe couldn't be calculated in optB86b-vdW, so there is no formation energy."}, {"methods": ["SCAN in VASP"], "why": "Our set-up doesn't run it."}, {"methods": ["r²SCAN-L in VASP"], "why": "Our set-up doesn't run it."}, {"methods": ["OFR2 in VASP"], "why": "Our set-up doesn't run it."}, {"methods": ["AFQMC on cohesion"], "why": "Our set-up doesn't run it: As it's set up here, AFQMC walks closed shells at one k-point, so it takes only an insulator without moments, and this crystal isn't one."}, {"methods": ["diffusion Monte Carlo on cohesion"], "why": "Our set-up doesn't run it: As it's set up here, diffusion Monte Carlo takes only an insulator without moments, and this crystal isn't one."}, {"methods": ["the RPA on formation and cohesion"], "why": "Our set-up doesn't run it: For the magnetic cell of this crystal, with 36 atoms in 444 Å³, one of the RPA's runs could outlast the 20 hours on 32 vCPUs that a run is given here. The time also goes by a cell's electrons and its symmetry, and is longer for a metal, a magnet or a narrow gap, which take a finer k-mesh here."}]}